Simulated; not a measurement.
{"formula": "Na2ScPuSe4", "space_group": "P2/m", "property": "refractive index and optical absorption", "method": {"name": "r²SCAN+rVV10 by independent particles, moved to HSE06's gap, without excitons, local fields, phonons or spin–orbit coupling", "program": "dft", "known_error": "We have no test on magnets, and in our tests on 54 other crystals with direct gaps over 1.2 eV, it missed the refractive index measured below the gap by 3% on average."}, "notes": ["Spin–orbit coupling, which is left out, splits a partly filled f shell, and may change the gap and this spectrum markedly.", "The onsets share the error of HSE06's gap. We have no test on such magnets, and in our tests on four magnetic dioxides of actinides HSE06 missed the measured gap by 0.3 eV on average.", "The remaining notes are on the crystal's structure and ground state.", "A partly filled 5f shell has several states in r²SCAN, and a calculation can end in one that is up to 0.1 eV per atom above the lowest, with another gap and another ranking of the magnetic orders.", "r²SCAN puts the filled 5f levels of plutonium too high and the empty ones too low, so the real gap may be much wider than r²SCAN's.", "r²SCAN+rVV10 can choose the wrong magnetic order, or give one to a crystal that really has none."], "caution": "Some of these results are doubtful; see the notes after them.", "structure": {"cell": {"a": 7.046, "b": 4.082, "c": 7.22, "beta": 108.97}, "sites": [["Na", "1a", 0, 0, 0], ["Na", "1e", 0.5, 0.5, 0], ["Sc", "1f", 0, 0.5, 0.5], ["Pu", "1g", 0.5, 0, 0.5], ["Se", "2m", 0.2276, 0, 0.7244], ["Se", "2n", 0.2395, 0.5, 0.2676]], "relaxed_in": "r²SCAN+rVV10", "starting_structure": "a calculated one from the Alexandria database"}, "values": {"refractive_index_at_long_wavelengths": 2.51, "electronic_permittivity": 6.3, "refractive_index_at_589_nm": 2.88, "refractive_index_at_589_nm_by_polarisation": {"nearly perpendicular to the ab plane": 2.47, "along b": 2.94, "at 7° from a": 3.19}, "birefringence_at_long_wavelengths": 0.302, "birefringence_at_589_nm": 0.715, "abbe_number": null, "onset_of_direct_absorption_at_1_per_μm_eV": 1.84, "onset_above_band_gap_eV": 0.27, "onset_of_direct_absorption_at_10_per_μm_eV": 2.43, "direct_absorption_at_589_nm_per_μm": 6.0, "efficiency_of_an_ideal_solar_cell_0.5_μm_thick_by_direct_absorption_percent": 23.5}, "ground_state": {"method": "r²SCAN+rVV10", "program": "dft", "energy_above_hull_meV_per_atom": 19, "magnetic_order": "ferromagnetic", "kind_of_order_is_decided_in_this_method": false}, "notes_on_the_results": {"notes": ["Every transition is moved up by 0.84 eV, which makes the least direct gap 1.58 eV, as in HSE06. That is also its band gap, to within 0.02 eV.", "The transition across r²SCAN+rVV10's least direct gap, at Γ, is weak: its Kane energy 2|p|²/m is 0.09 eV, as a mean over polarisations. The first transition at that point whose mean Kane energy is 1 eV or more lies 2.06 eV higher.", "Some polarisation reaches 1 per μm at 1.77 eV, and at 1.92 eV all of them do, a spread of 0.15 eV. The first polarisation lies along b and the last perpendicular to the ab plane, 90° apart.", "Up to 9 eV, the mean ε₂, smoothed by 0.1 eV, has 5 peaks, of which the lowest in energy and the most prominent are 3.0 at 2.8 eV, 7.8 at 4.0 eV, 6.5 at 6.3 eV and 6.5 at 8.4 eV.", "Light of 589 nm lies above the direct gap, so the index there is the real part of a complex one, which we haven't tested and which can change fast with the wavelength. The mean index doesn't rise from 656 nm to 486, where it is 2.88 and 2.80, so it has no Abbe number.", "Sunlight (AM1.5G) offers 26.6 mA/cm² above the band gap of 1.57 eV, of which a film 500 nm thick on a mirror, with no reflection at its front, absorbs 20.2. With only the radiative loss of a perfect absorber with that gap, a film's efficiency would be 23.5%. That is as uncertain as the absorption near the edge.", "The shift exceeds the gap that it corrects, so the strength of the absorption near the edge is uncertain. Where that absorption is strong, the index is uncertain too, even at long wavelengths. In a magnet one shift for all transitions is crude, and those within an ion's own shell, which colour many such crystals, are missing. With Pu, spin–orbit coupling could lower the edge by anything from almost nothing to about 1.2 eV, and no value from this spectrum is corrected for that. If p, d or f levels of Pu form a band edge, spin–orbit coupling mixes them, which can brighten a weak or forbidden transition, though not one that parity forbids, and can shrink the spread between polarisations. r²SCAN+rVV10 misplaces the f levels of Pu, so the transitions from or to them are unreliable.", "The remaining notes are on the crystal's structure and ground state.", "The ground state's moments on plutonium are the spins alone, without the orbital moments that spin–orbit coupling brings. The real moments on plutonium, and their order, may be quite different, or they may vanish.", "The magnetic order is undecided, since the lowest states are too close to rank with confidence.", "The gap depends on the order: in r²SCAN+rVV10 and on the same k-points, another state, with opposed spins and no net moment, has a gap that is 0.37 eV wider."]}, "run_times": {"this_property": ["HSE06 single point with band energies, 2 runs (8 atoms, 45 k-points, bands at 8 k-points, spin-polarised): 2.3 to 6.8 min each on 16 vCPUs.", "PBEsol+U single point, 3 runs (8 atoms, 12 k-points, spin-polarised): 11 to 52 s each on 4 vCPUs (Intel Xeon), summing to 88 s.", "PBEsol+U search for the lowest filling of the orbitals (8 atoms, 12 k-points, spin-polarised, light settings): 53 s on 4 vCPUs (Intel Xeon).", "r²SCAN+rVV10 single point with independent-particle optics, 2 runs (8 atoms, 210 k-points, spin-polarised): 59 s (1 k-point for the optics, 30 empty bands) and 5.3 min (54 empty bands, k·p interpolation between the k-points) on 16 vCPUs (Intel Xeon).", "Together these used 4.3 vCPU-hours."]}}